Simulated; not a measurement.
{"formula": "OsTe2Cl12", "space_group": "P-1", "property": "effective masses", "method": {"name": "r²SCAN+rVV10 without spin–orbit coupling or phonons, as the bare bands' conductivity masses, averaged over each edge's carriers at 300 K", "program": "The DFT code and BoltzTraP2 26.3.1"}, "notes": ["A carrier's mass is the harmonic mean over directions.", "The distance to the next band is the least at one k-point, among the states within 0.1 eV of the edge.", "Spin–orbit coupling on its heavy atoms can change the masses markedly.", "The moments are held in their order, which a real crystal may have lost at 300 K. Another order, even of nearly the same energy, can halve or double a heavy mass.", "Values are capped at 50 mₑ. A heavier mass is only rough, and the interpolation's noise can make it far too light.", "The remaining notes are on the crystal's structure and ground state.", "Without a U, the gap in r²SCAN+rVV10 of a compound with moments on an open d shell can be several times too narrow.", "The magnetic orders were compared without spin–orbit coupling, which is strong on Os, and can change which is lowest.", "r²SCAN+rVV10 can choose the wrong magnetic order, or give one to a crystal that really has none."], "caution": "Some of these results are doubtful; see the notes after them.", "structure": {"cell": {"a": 6.461, "b": 6.927, "c": 10.538, "alpha": 70.94, "beta": 76.24, "gamma": 64.45}, "sites": [["Os", "1a", 0, 0, 0], ["Te", "2i", 0.249, 0.2559, 0.2474], ["Cl", "2i", -0.0045, 0.0219, 0.2169], ["Cl", "2i", 0.0343, 0.6947, 0.5687], ["Cl", "2i", 0.0813, 0.3194, 0.9041], ["Cl", "2i", 0.3926, 0.7903, 0.9935], ["Cl", "2i", 0.4323, 0.436, 0.308], ["Cl", "2i", 0.4863, 0.9032, 0.3591]], "relaxed_in": "r²SCAN+rVV10", "starting_structure": "a calculated one from the Materials Project"}, "values": {"electron_mass_mₑ": 19, "electron_masses_by_direction_mₑ": {"at 14° from b": 9.2, "at 24° from [11−1]": 22, "at 11° from [1−11]": "over 50"}, "electron_density_of_states_mass_mₑ": 9.8, "effective_density_of_conduction_states_at_300_K_per_cm3": 7.6e+20, "distance_to_the_next_conduction_band_of_its_spin_eV": 0.03, "hole_mass_mₑ": 4.6, "hole_masses_by_direction_mₑ": {"along b": 1.6, "at 13° from the normal to the ab plane": 46, "at 6° from the normal to the bc plane": "over 50"}, "hole_density_of_states_mass_mₑ": 5.3, "effective_density_of_valence_states_at_300_K_per_cm3": 3.1e+20, "distance_to_the_next_valence_band_of_its_spin_eV": 0.41}, "ground_state": {"method": "r²SCAN+rVV10", "program": "dft", "energy_above_hull_meV_per_atom": 2, "magnetic_order": "antiferromagnetic", "kind_of_order_is_decided_in_this_method": false}, "notes_on_the_results": {"notes": ["Electrons: 9.19 mₑ at 14° from b, 22.0 at 24° from [11−1] and 280 at 11° from [1−11], with a harmonic mean of 19.0. Their density-of-states mass, with all bands and valleys, is 9.75 mₑ. At the edge's own wavevector, the next band of its spin lies 0.21 eV higher. Among the states within 0.1 eV of the edge, that vertical distance falls to about 0.03 eV.", "Holes: 1.62 mₑ along b, 45.6 at 13° from the normal to the ab plane and 95 at 6° from the normal to the bc plane, with a harmonic mean of 4.61. Their density-of-states mass, with all bands and valleys, is 5.34 mₑ. At the edge's own wavevector, the next band of its spin lies 0.43 eV lower. Among the states within 0.1 eV of the edge, that vertical distance falls to about 0.41 eV.", "The gap of these bands, 0.38 eV, is well under HSE06's, 1.37, so their edges may be other states than the real ones, or have other shapes.", "The magnetic cell is twice as large as the crystal's primitive cell. That folds the bands, so the next band can be the same one, brought from another wavevector.", "The remaining notes are on the crystal's structure and ground state.", "Learned potentials relaxed some other structures of this formula and put them higher, and DFT didn't calculate them, so one may still be lower.", "The magnetic order is undecided, since the lowest states are too close to rank with confidence.", "The gap depends on the order: in r²SCAN+rVV10 and on the same k-points, another state, with a net moment of 2.0 μB per formula unit, has a gap that is 0.13 eV narrower.", "The ground state's band edges weren't searched for again with spin–orbit coupling, so its gap with that may be too wide."], "on_the_method": {"known_error": "We have no test on magnets or on crystals of molecules or on bands as narrow as its electrons' and holes', whose masses depend strongly on the functional, and whose real carriers often hop as small polarons."}}, "run_times": {"this_property": ["r²SCAN+rVV10 single point with band energies, 4 runs (30 atoms, 60 k-points, spin-polarised): from 98 s (bands at 37 k-points) to 3.7 min (bands at 320 k-points) on 16 vCPUs (AMD EPYC), summing to 12 min.", "BoltzTraP2, band interpolation and Boltzmann transport (30 atoms, 8 bands, 272 irreducible k-points): 5 s on 4 vCPUs (AMD EPYC).", "Together these used 3.2 vCPU-hours."]}}